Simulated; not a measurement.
{"formula": "LiTlO", "space_group": "Pmmn", "property": "Bader charges", "method": {"name": "r²SCAN+rVV10, with Bader's analysis of the density", "program": "our DFT code", "known_error": "In our tests on over 100 crystals, our DFT code's and VASP's mean charges of an element differed by 0.01 e in the median, and by about 0.3 e at most, in perchlorates, where our DFT code's match a calculation with all the electrons."}, "notes": ["A Bader charge is not an oxidation state: in a salt it's usually smaller, and in an alloy it also counts how the atoms share the space.", "Our own script averages the atoms' charges, and gives any maximum of the density on a bond between two like atoms of a non-metal or metalloid to those atoms.", "The values leave out spin–orbit coupling."], "caution": "The crystal's structure or ground state is in some doubt; see the notes after the results.", "structure": {"origin_choice": 2, "cell": {"a": 3.31, "b": 3.521, "c": 8.375}, "sites": [["Li", "2a", 0.25, 0.25, 0.0258], ["Tl", "2a", 0.25, 0.25, 0.6812], ["O", "2b", 0.25, 0.75, 0.1155]], "relaxed_in": "r²SCAN+rVV10", "starting_structure": "a calculated one from the Open Quantum Materials Database"}, "values": {"mean_charges_e": {"Li": 0.88, "Tl": 0.54, "O": -1.42}, "mean_basin_volumes_Å3": {"Li": 2.9, "Tl": 29.2, "O": 16.7}}, "ground_state": {"method": "r²SCAN+rVV10", "program": "our DFT code", "energy_above_hull_meV_per_atom": 20, "magnetic_order": "none"}, "notes_on_the_results": {"notes": ["The remaining notes are on the crystal's structure and ground state.", "At its size, the gap in r²SCAN+rVV10 is typically 20 to 40% too narrow, by our tests, and can be under half the real one."]}, "run_times": {"this_property": ["Our DFT code, r²SCAN+rVV10 single point with Bader charges (6 atoms, 384 k-points): 8 s on 4 vCPUs (Intel Xeon)."]}}